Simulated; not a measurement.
{"title": "On bare monoclinic HfO₂(-111), Hhfac hands one hfac to one Hf atom, while the rest of it bonds to an O atom", "sort": "barrier of a ligand's transfer to an oxide", "process": "A model of a step in thermal atomic layer etching. Materials and reagents are varied systematically, so this pair needn't be a known or workable etch.", "equation": "O* + Hhfac → O–H* + hfac*", "notation": "A star marks what is bound to the surface. Each gas is the one written molecule, though some would condense or form dimers, as those of Al and Ga do strongly. hfac is hexafluoroacetylacetonate.", "surface": "bare monoclinic HfO₂(-111). The reacting atom is one of the top Hf atoms, chosen for its low coordination. It starts with 6 O as neighbours. Only paths that hand the ligand to that atom were searched.", "series": [{"series": "On oxides, Hhfac hands one hfac to a metal atom, while the rest of it bonds to an O atom", "what_changes": "the surface", "here": "bare monoclinic HfO₂(-111)"}, {"series": "On bare monoclinic HfO₂(-111), HL hands one L to one Hf atom, while the rest of it bonds to an O atom", "what_changes": "the ligand L", "here": "hfac"}], "method": {"slab": "The slab was cut from the bulk crystal, with 3 trilayers, of which the lowest is held. Its back is bare and relaxed. For this record DFT relaxed all but the 36 held atoms of the slab's 108 (Hf₃₆O₇₂), in a periodic cell of 11.87 by 12.09 Å at 114° (1.31 nm²) that is 27.5 Å high.", "dft": "Plane-wave PAW DFT, with a cutoff of 570 eV (around which the plane waves fade out), the Γ point alone, Gaussian smearing of 0.02 eV and a dipole correction. Each gas is one molecule in a box, at the same cutoff. Structures were converged on r²SCAN+rVV10's own forces, to 0.03 eV/Å unless a doubt says otherwise, by our optimiser, in which a learned potential only chooses the next point. Each energy is then a single point with a search for lower electronic states, magnetic ones included. The values in HSE06-D3(BJ), rev-vdW-DF2, RPBE and ωB97M-V are such single points on r²SCAN+rVV10's structures, and not those methods' own minima or saddles. RPBE has no dispersion term, so can put a state that dispersion binds, as it does a large adsorbed molecule, far too high.", "search": "Paths were searched with the potential PET-MAD (PET-MAD-S 1.6, learned from r²SCAN without spin), with D3(BJ) added. From 16 choices of reacting atoms it relaxed 224 poses with the bonds half made, tried to climb from 32 of them to saddles, and drove the bonds from 20 other starts, and found 17 paths, repeats included. The choices were of these sorts: H goes to a bridging O of the same Hf atom; H goes to a bridging O that isn't bonded to that Hf atom. 3 of the lowest paths were then tried in DFT. The record gives one that runs downhill from the gas if there is one, and otherwise the lowest, preferring those without side reactions. A lower path, or another reaction altogether, may exist. Any barrier between the gas and the path's start wasn't searched for in DFT.", "warnings": "The optimiser's points go through the program's interface for dynamics, which can warn of a trajectory's energy whenever the search jumps to an unrelated structure. A real change of electronic state at a given structure shows against its single point, and is then listed as a doubt."}, "known_errors": ["This sort of step hasn't been checked against measurements on surfaces.", "A search with twice the effort and another seed led DFT to a highest saddle or a product over 0.1 eV lower in 8 of 28 repeated cases (by up to 1.19 eV), and to another sort of outcome in 3. On bare oxides alone, it found a lower one in 4 of 7. A finer k-mesh changed 14 cases' energies by 0.003 eV on average (0.4% of their mean size), and by at most 0.01.", "Molecules and crystals passed our check of the changes between like cases, against measured or tabulated enthalpies, which include the vibrations that these energies lack. r²SCAN+rVV10's mean errors, with their shares of the enthalpies' mean size, were 0.17 eV (5%) for 19 sublimations of halides, 0.10 eV (9%) for 13 gaseous dimers and adducts, 0.31 eV (33%) for 9 gas reactions that each exchange two to four F for Cl (half of it from InF₃ alone) and 0.33 eV (35%) for 4 reactions that form gaseous acetylacetonates. In the first two groups its values mostly lie above the enthalpies. On r²SCAN+rVV10's structures the four shares were 4, 8, 50 and 52% in HSE06-D3(BJ); 11, 10, 39 and 46% in rev-vdW-DF2; 43, 42, 41 and 53% in RPBE; 4, 5, 35 and 24% in ωB97M-V.", "Energies are electronic ones, extrapolated to no smearing, with no zero-point, thermal or entropy terms and no spin–orbit coupling. They hold for this slab and coverage, and the slab's size wasn't varied for this case."], "reacting_bonds": {"site_and_mechanism": "H goes to a bridging O of the same Hf atom", "bonds_to_form": ["O122–Hf99", "H109–O102"], "bonds_to_break": ["H109–O122"], "bonds_free_to_break_or_stay": ["O102–Hf99"]}, "outcome": "No barrier was found along this path. DFT followed it downhill to the reacted state. It starts 0.40 eV below the reactants apart, with the gas's nearest atom 3.3 Å from one of the surface's. The gas can also stay whole, as the adsorbed complex, and the barrier from that is unknown.", "values": [{"quantity": "barrier from the path's start to its end", "definition": "No saddle was found, in r²SCAN+rVV10. The other methods didn't test that.", "eV": {"r²SCAN+rVV10": 0.0}}, {"quantity": "adsorption energy", "definition": "The energy of the adsorbed complex less that of the reactants apart. It's negative where the gas binds, before it reacts. Only places near the reacting sites were searched.", "eV": {"r²SCAN+rVV10": -1.38, "HSE06-D3(BJ)": -1.17, "rev-vdW-DF2": -0.94, "RPBE": 0.66, "ωB97M-V": -1.42}, "agreement": "The slab's 4 methods with dispersion agree on the sign, and span 0.48 eV, or 35% of r²SCAN+rVV10's value. RPBE, without dispersion, has the opposite sign to r²SCAN+rVV10."}, {"quantity": "reaction energy", "definition": "The energy of the path's end less that of the reactants apart. It's negative where the step releases energy. The product is the minimum in which this path ends, and may not be the lowest.", "eV": {"r²SCAN+rVV10": -2.6, "HSE06-D3(BJ)": -2.41, "rev-vdW-DF2": -2.0, "RPBE": -0.36, "ωB97M-V": -2.61}, "agreement": "The slab's 4 methods with dispersion agree on the sign, and span 0.61 eV, or 23% of r²SCAN+rVV10's value. RPBE, without dispersion, has the same sign as r²SCAN+rVV10."}, {"quantity": "reaction energy once the surface has settled", "definition": "The same equation's energy, with the surface after in the lowest form that a separate search found for the ligand on that atom. It was relaxed by DFT, at a cutoff of 570 eV throughout, and no path to it was calculated. This record's doubts don't cover that form. The surface's own O may have changed sites or bonds in it.", "eV": {"r²SCAN+rVV10": -3.23, "rev-vdW-DF2": -2.62, "RPBE": -0.86, "HSE06-D3(BJ)": -3.0, "ωB97M-V": -3.35}, "agreement": "The slab's 4 methods with dispersion agree on the sign, and span 0.73 eV, or 23% of r²SCAN+rVV10's value. RPBE, without dispersion, has the same sign as r²SCAN+rVV10."}], "notes": ["DFT also converged a saddle of a proposed path, at -1.34 eV from the reactants apart, which isn't on the path that is given."], "states": {"about": "All of these are r²SCAN+rVV10's, unless a key names another method. An atom's number is its place in the cell, and a bonded neighbour is any atom within about 1.3 times the sum of the covalent radii, which at a saddle can be a mere contact. Energies count from the surface before the step, with any arriving gas far away. Stiff vibrations are the harmonic ones above 1300 cm⁻¹, of the atoms around the reacting bonds alone. A slab's gap and edges are those of the whole thin slab at its k-points, surface states and underside included, so they aren't the material's own. Where a molecule has no bound empty level, its LUMO is a state of its box. The dipole is the whole cell's, and is positive where its positive end is on top.", "in_order": [{"state": "the surface before the step", "is": "a minimum", "lengths_Å": {"O102–Hf99": 2.26}, "bonded_neighbours_Å": {"Hf99": "O106 1.97, O75 1.99, O96 2.11, O78 2.24, O102 2.26, O105 2.26", "O102": "Hf89 2.11, Hf92 2.23, Hf99 2.26"}, "bader_charges_e": {"Hf99": 2.69, "O102": -1.39}, "gap_eV": {"r²SCAN+rVV10": 4.56, "HSE06-D3(BJ)": 5.67}, "band_edges_from_the_vacuum_eV": {"r²SCAN+rVV10": {"highest_filled": -6.86, "lowest_empty": -2.3}, "HSE06-D3(BJ)": {"highest_filled": -7.54, "lowest_empty": -1.87}}, "dipole_e_Å": 0.0}, {"state": "the arriving gas", "is": "a molecule of C₅H₂O₂F₆", "lengths_Å": {"H109–O122": 1.01}, "stiff_vibrations_per_cm": [1419, 1541, 2887], "bonded_neighbours_Å": {"H109": "O122 1.01", "O122": "H109 1.01, C117 1.31"}, "bader_charges_e": {"H109": 0.65, "O122": -1.16}, "homo_lumo_gap_eV": {"r²SCAN+rVV10": 3.76, "HSE06-D3(BJ)": 4.67}}, {"state": "the adsorbed complex", "is": "a minimum off the path, the lowest that was found with the gas whole, which may lie at another site", "energy_eV": -1.38, "lengths_Å": {"H109–O122": 1.0, "O110–Hf99": 2.37, "F120–Hf91": 2.52}, "stiff_vibrations_per_cm": [1309, 1422, 3113], "bonded_neighbours_Å": {"Hf91": "O70 2.01, O103 2.07, O87 2.10, O94 2.14, O79 2.22, O101 2.25, F120 2.52", "Hf99": "O106 1.96, O75 2.02, O96 2.08, O78 2.28, O102 2.30, O105 2.34, O110 2.37", "H109": "O122 1.00", "O110": "C111 1.24, Hf99 2.37", "F120": "C118 1.37, Hf91 2.52", "O122": "H109 1.00, C117 1.32, Hf89 2.63"}, "bader_charges_e": {"Hf91": 2.71, "Hf99": 2.71, "H109": 0.67, "O110": -1.22, "F120": -0.67, "O122": -1.21, "sum over the atoms from the gas": -0.05}, "gap_eV": {"r²SCAN+rVV10": 1.77, "HSE06-D3(BJ)": 2.82}, "dipole_e_Å": 0.46, "other_bonds_since_the_reactants": "Hf89–O122, Hf91–F120 and Hf99–O110 formed"}, {"state": "the path's start", "is": "no minimum, but the point from which DFT's free relaxation began, as the potential's search placed it", "energy_eV": -0.4, "lengths_Å": {"O122–Hf99": 3.95, "H109–O102": 3.27, "H109–O122": 1.02, "O102–Hf99": 2.26}}, {"state": "the path's end", "is": "a minimum", "energy_eV": -2.6, "lengths_Å": {"O122–Hf99": 2.23, "H109–O102": 0.97, "H109–O122": 2.13, "O102–Hf99": 2.51}, "stiff_vibrations_per_cm": [1588, 3730], "bonded_neighbours_Å": {"Hf99": "O106 1.98, O96 2.01, O75 2.05, O122 2.23, O78 2.25, O105 2.27, O102 2.51", "O102": "H109 0.97, Hf92 2.19, Hf89 2.35, Hf99 2.51", "H109": "O102 0.97", "O122": "C117 1.25, Hf99 2.23"}, "bader_charges_e": {"Hf99": 2.71, "O102": -1.32, "H109": 0.61, "O122": -1.24, "sum over the atoms from the gas": -0.19}, "gap_eV": {"r²SCAN+rVV10": 2.52, "HSE06-D3(BJ)": 3.59}, "dipole_e_Å": 0.25, "other_bonds_since_the_reactants": "Hf89–O110 and Hf91–F114 formed"}]}, "structures": {"about": "Positions in Å of the reacting groups and the atoms that hold them, with the vacuum along +z. The minima and saddles are r²SCAN+rVV10's. The slab is periodic in its plane, so two bonded atoms may be printed a cell apart.", "the path's start": "O75 -0.27 2.70 12.29; O78 -3.05 3.56 12.63; Hf89 -4.27 2.00 13.35; Hf91 -7.41 3.21 13.63; Hf92 -1.80 -0.46 13.62; O96 0.08 5.14 13.83; Hf99 -1.19 3.47 13.88; O102 -2.40 1.60 14.25; O105 -2.34 5.36 14.34; O106 0.33 2.60 14.78; H109 -2.87 2.87 17.23; O110 -4.40 2.57 17.07; C111 -4.84 3.16 18.07; C112 -6.36 3.08 18.30; F113 -6.71 3.57 19.50; F114 -7.00 3.80 17.37; F115 -6.78 1.82 18.23; C116 -4.03 3.89 18.98; C117 -2.69 3.93 18.72; C118 -1.71 4.69 19.61; F119 -2.34 5.27 20.64; F120 -0.78 3.87 20.09; F121 -1.10 5.65 18.90; O122 -2.11 3.34 17.72; H123 -4.45 4.39 19.84", "the path's end": "O75 -0.29 2.66 12.32; O78 -3.01 3.48 12.75; Hf89 -4.32 2.00 13.46; Hf91 -7.45 3.22 13.59; Hf92 -1.74 -0.59 13.58; O96 0.10 5.19 13.79; Hf99 -1.11 3.59 13.96; O102 -2.25 1.39 14.37; O105 -2.34 5.47 14.27; O106 0.40 2.63 14.78; H109 -2.21 1.55 15.32; O110 -4.35 2.33 15.59; C111 -4.71 3.09 16.53; C112 -6.17 2.90 16.98; F113 -6.46 3.50 18.12; F114 -7.00 3.45 16.03; F115 -6.48 1.61 17.06; C116 -3.95 4.08 17.13; C117 -2.62 4.29 16.74; C118 -1.94 5.56 17.31; F119 -2.72 6.64 17.16; F120 -1.71 5.40 18.62; F121 -0.77 5.81 16.71; O122 -1.93 3.54 16.03; H123 -4.41 4.74 17.85"}, "run_times": ["search for a molecule's low forms with the learned potential OrbMol-v2 (15 atoms): 82 s on 8 vCPUs (AMD EPYC).", "search for the step's paths with the learned potential PET-MAD and D3(BJ) (123 atoms): 6,122 s on 16 vCPUs (AMD EPYC).", "r²SCAN+rVV10 relaxation, with the learned potential PET-MAD choosing the steps, 7 runs (108 to 123 atoms): 40 to 644 s each on 16 vCPUs (AMD EPYC).", "r²SCAN+rVV10 single point, with a search for lower electronic states, 9 runs (108 to 123 atoms): 88 to 489 s each on 16 vCPUs (AMD EPYC).", "r²SCAN+rVV10 relaxation of a molecule in the DFT code, with the learned potential PET-MAD choosing the steps (15 atoms): 44 s on 8 vCPUs (AMD EPYC).", "r²SCAN+rVV10 single point of a molecule in the DFT code, with a search for lower electronic states (15 atoms): 38 s on 8 vCPUs (AMD EPYC).", "r²SCAN+rVV10 search for saddles and their ends in the DFT code, with the learned potential PET-MAD choosing the steps (123 atoms): 4,702 s on 16 vCPUs (AMD EPYC).", "rev-vdW-DF2 single point of a molecule in the DFT code, with a search for lower electronic states (15 atoms): 22 s on 8 vCPUs (AMD EPYC).", "RPBE single point of a molecule in the DFT code, with a search for lower electronic states (15 atoms): 12 s on 8 vCPUs (AMD EPYC).", "HSE06-D3(BJ) single point of a molecule in the DFT code, with a search for lower electronic states, 2 runs (15 atoms): 17 to 19 s each on one H200.", "ωB97M-V single point of a molecule in the DFT code, with a search for lower electronic states, 2 runs (15 atoms): 18 to 22 s each on one H200.", "rev-vdW-DF2 single point, with a search for lower electronic states, 2 runs (108 to 123 atoms): 42 to 78 s each on 16 vCPUs (AMD EPYC).", "RPBE single point, with a search for lower electronic states, 2 runs (108 to 123 atoms): 43 to 49 s each on 16 vCPUs (AMD EPYC).", "HSE06-D3(BJ) single point, with a search for lower electronic states, 2 runs (108 to 123 atoms): 19 to 28 s each on one H200.", "ωB97M-V single point, with a search for lower electronic states, 2 runs (108 to 123 atoms): 45 to 50 s each on one H200.", "rev-vdW-DF2 single points on 2 structures in the DFT code, with a search for lower electronic states (123 atoms): 124 s on 16 vCPUs (AMD EPYC).", "RPBE single points on 2 structures in the DFT code, with a search for lower electronic states (123 atoms): 109 s on 16 vCPUs (AMD EPYC).", "HSE06-D3(BJ) single points on 2 structures in the DFT code, with a search for lower electronic states (123 atoms): 55 s on one H200.", "ωB97M-V single points on 2 structures in the DFT code, with a search for lower electronic states (123 atoms): 100 s on one H200.", "r²SCAN+rVV10 force constants by finite differences in the DFT code, 3 runs (108 to 123 atoms): 712 to 966 s each on 16 vCPUs (AMD EPYC).", "r²SCAN+rVV10 force constants by finite differences in the DFT code (15 atoms): 98 s on 8 vCPUs (AMD EPYC).", "search for low forms with the learned potential PET-MAD and D3(BJ), 3 runs (111 to 123 atoms): 1,664 to 2,905 s each on 16 vCPUs (AMD EPYC, Intel Xeon).", "search for low forms with the learned potential PET-MAD and D3(BJ), 2 runs (108 to 111 atoms): 1,807 to 2,414 s each on 32 vCPUs (AMD EPYC).", "r²SCAN+rVV10 relaxation of a molecule in the DFT code, with the learned potential OrbMol-v2 choosing the steps (15 atoms): 27 s on 16 vCPUs (AMD EPYC).", "r²SCAN+rVV10 single point of a molecule in the DFT code, with a search for lower electronic states (15 atoms): 29 s on 16 vCPUs (AMD EPYC).", "rev-vdW-DF2 single point of a molecule in the DFT code, with a search for lower electronic states (15 atoms): 20 s on 16 vCPUs (AMD EPYC).", "RPBE single point of a molecule in the DFT code, with a search for lower electronic states (15 atoms): 13 s on 16 vCPUs (AMD EPYC)."]}